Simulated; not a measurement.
{"subject": "Segregation of Cu in place of Si to the (011) twin boundary of NiSi (MnP type)", "series": ["Guests in place of Si at the (011) twin boundary of NiSi (MnP type), in which the guest changes", "Cu in place of Si at the grain boundaries of NiSi (MnP type), in which the boundary changes"], "method": "Plane-wave PAW r²SCAN, at a cutoff of 480 eV, with no spin–orbit coupling, zero-point energy or entropy. The periodic cell has 160 sites and one guest for every 0.66 nm² of the boundary, 8.3 Å from its images. Its size is fixed, and its second boundary, whose atoms are held, is 14.4 Å away. The learned potential PET-MAD proposed forms at the boundary from 20 starts. r²SCAN relaxed 2 of those forms, mostly the likeliest to be lowest. The perfect crystal, in a cell of 96 sites, was searched likewise. Throughout, the perfect crystal included, the guest replaces one Si atom. It may prefer another sort of site, which isn't compared here. A guest beside a vacancy wasn't tried, and a large one may lie lower there. Relaxations ran to 0.015 eV/Å, looser than the program's default, on 6 k-points with a Gaussian smearing of 0.25 eV. Each energy is a single point on 31 k-points, at a smearing of 0.15 eV, with a search for lower electronic states, extrapolated to no smearing. In those the program solves a few k-points and interpolates to the rest, which isn't its default, and the search's trials take a coarser mesh. The other cells' meshes are about as dense. The other methods are such single points on r²SCAN's lowest structures, scaled to their own volume of NiSi: PBEsol (360 eV, lengths × 0.9978) and RPBE (360 eV, lengths × 1.0162). Neighbours are an element's atoms up to 1.25 times as far as its nearest. A segregation energy is a form's energy less that of the guest's lowest form in the perfect crystal, so a negative one means that the boundary binds it. Whether the guest would dissolve or precipitate isn't tested.", "known_errors": "In our tests on 6 cases in conducting compounds, twice the area moved the lowest segregation energy by 0.03 eV on average (3% of the mean size, and at most 0.05 eV), and the change in the work of separation by 0.02 eV on average (2% of the mean size, and at most 0.03 eV). Harder searches on other potentials found a form over 0.05 eV lower, in the bulk or at the boundary, in 1 of 20 random cases, and on the faces in 1 of 20. The wider cells were of NiAl, RuAl and TiN, the searches were in those, ZrN and TaN, and neither had a silicide or an antisite.", "lab_check": "Too few measurements could be compared to pass or fail our segregation energies in conducting compounds. Against the only one, a loosely measured free energy in NiAl, r²SCAN bound the guest too strongly, by 438% of the measured size.", "clean_boundary": {"method": "r²SCAN", "crystal": "MnP type", "disorientation_deg": 62.13, "energy_J_m2": 0.279, "excess_volume_A": 0.04, "work_of_separation_J_m2": 3.16, "roomiest_hole_radius_A": 1.95, "roomiest_hole_radius_in_the_bulk_A": 1.93, "repeat_in_coincidence_cells": 1, "found_by": "A search of 854 trials on interatomic potentials, ranked by the learned PET-MAD, varied the grains' slide, the boundary's number of atoms and its repeat, at the crystal's composition. r²SCAN relaxed the lowest candidates, and this is the lowest of those that ended soundly, or the simplest that ties with it."}, "in_the_perfect_crystal": [{"form": "in place of Si", "r²SCAN": {"site_without_the_guest": {"neighbours": "6 Ni at a mean 2.34 Å and 4 Si at a mean 2.91 Å", "Voronoi_volume_A3": 12.3}, "guest_to_neighbours_A": {"Ni": [2.4, 2.42, 2.42, 2.48, 2.48, 2.48], "Si": [2.53, 2.53, 3.03, 3.06]}, "guest_Voronoi_volume_A3": 13.0, "largest_move_of_the_host_A": 0.16, "guest_Bader_charge_e": 0.05}}], "at_the_boundary": [{"form": "in place of Si, 2.0 Å from the plane", "such_places_per_nm2": 12.05, "r²SCAN": {"site_without_the_guest": {"neighbours": "6 Ni at a mean 2.33 Å and 3 Si at a mean 2.82 Å", "Voronoi_volume_A3": 12.2}, "guest_to_neighbours_A": {"Ni": [2.33, 2.34, 2.42, 2.43, 2.47, 2.62], "Si": [2.49, 2.61, 3.06]}, "guest_Voronoi_volume_A3": 13.0, "largest_move_of_the_host_A": 0.16, "guest_Bader_charge_e": 0.04, "segregation_energy_eV": 0.1}}, {"form": "in place of Si, 0.9 Å from the plane", "such_places_per_nm2": 12.05, "r²SCAN": {"site_without_the_guest": {"neighbours": "6 Ni at a mean 2.34 Å and 3 Si at a mean 2.78 Å", "Voronoi_volume_A3": 12.4}, "guest_to_neighbours_A": {"Ni": [2.42, 2.44, 2.45, 2.46, 2.46, 2.47], "Si": [2.47, 2.48, 3.09]}, "guest_Voronoi_volume_A3": 13.1, "largest_move_of_the_host_A": 0.17, "guest_Bader_charge_e": 0.02, "segregation_energy_eV": 0.12}}], "lowest_form": {"segregation_energy_eV": {"r²SCAN": 0.1, "PBEsol": 0.1, "RPBE": 0.1}, "agreement": "The methods agree on the sign. In r²SCAN, PBEsol and RPBE the guest prefers the bulk. They span 0.00 eV, or 0% of the largest."}, "cohesion": {"method": "The cell is parted at the weakest cut that was found for the clean boundary (others may be as weak) by 13 Å of vacuum, with a dipole correction, and relaxed. The change in the work of separation is the guest's energy on the faces less that in its lowest form at the boundary (Rice and Wang's measure), so a positive one strengthens it and a negative one embrittles it. This is ideal brittle parting, with no plasticity, and it matters only as far as the guest gathers there. r²SCAN relaxed 3 of the potential's forms on the faces.", "lab_check": "Too few measurements could be compared to pass or fail our changes to cohesion in conducting compounds. r²SCAN had the right sign for 0 of 2 guests that mechanical tests find to strengthen NiAl's boundaries, or for 2 of 2 with the guest left where the cut finds it. No other compound was checked.", "with_the_guest_in_its_lowest_form_on_or_just_under_either_face": {"form": "in place of Si, in the outermost plane of a face that ends in Si", "r²SCAN": {"site_without_the_guest": {"neighbours": "4 Ni at a mean 2.29 Å and 1 Si at a mean 2.49 Å"}, "guest_to_neighbours_A": {"Si": [2.38], "Ni": [2.38, 2.43, 2.43, 2.45]}, "largest_move_of_the_host_A": 0.15, "guest_Bader_charge_e": 0.07, "change_in_work_function_eV": -0.12, "segregation_energy_eV": -0.06}, "change_in_work_of_separation_eV_per_guest": {"r²SCAN": -0.16, "PBEsol": -0.16, "RPBE": -0.26}, "at_this_coverage": {"r²SCAN": {"J_m2": -0.04, "percent_of_the_clean_work": -1.2}}, "agreement": "The methods agree on the sign. In r²SCAN, PBEsol and RPBE it lowers the work of separation of the boundary. They span 0.10 eV, or 38% of the largest."}, "with_the_guest_left_where_that_cut_finds_it": "the same form"}, "structure": {"about": "The lowest form at the boundary, relaxed in r²SCAN, in Å, from the guest outwards. The boundary is normal to z.", "cell": [[5.111, 6.496, 0.0], [-5.111, 6.496, 0.0], [0.0, 0.0, 28.746]], "atoms": "Cu 0.00 0.00 0.00; Ni -1.69 1.40 -0.78; Ni 1.02 -0.49 2.05; Ni -1.57 -1.39 -1.21; Ni 1.11 -2.00 -0.80; Ni 0.97 1.94 -1.18; Si 1.78 1.46 0.95; Si 1.85 -0.05 -1.83; Ni -1.63 0.22 2.04; Si -2.41 -1.64 0.93; Si 0.11 1.52 2.85; Si -0.59 -3.19 -0.07; Si 2.64 -1.71 0.96; Si -0.58 3.24 -0.04; Si -0.66 1.55 -2.83; Si 0.07 -1.67 -2.84; Si -0.71 -1.74 2.84; Ni 0.97 -3.04 1.88; Si -3.25 1.52 0.96; Si -3.19 -0.03 -1.91; Ni -1.58 2.80 1.91; Ni 3.46 1.36 -0.74; Ni 3.57 -1.36 -1.15; Ni 3.54 0.21 1.92; Ni -1.61 -0.38 -3.67; Ni 0.99 3.46 1.90; Ni 0.94 0.21 -3.98; Si 1.99 0.02 3.92; Ni -1.61 -3.70 1.87; Si -2.51 3.19 -1.93; Si -2.53 -3.28 -1.93; Ni -4.14 -0.44 1.91; Ni 1.00 2.87 -3.68; Ni 1.02 4.61 -0.74; Ni 0.91 -4.62 -1.16; Si -3.17 0.01 3.88; Ni -1.52 1.34 4.59; Ni 0.91 -1.89 4.58; Ni 3.48 -0.38 -3.65; Si 5.08 0.02 -0.04; Ni -1.54 -3.03 -4.00; Ni 1.01 -3.62 -3.66; Ni -1.62 -1.36 4.97; Si 1.89 -1.73 -4.77; Ni 1.02 1.89 4.99; Ni -1.54 3.45 -4.00; Si -2.49 1.51 -4.77; Si 0.07 4.82 -2.85; Si -0.70 4.77 2.85; Si 2.53 -3.23 3.85; Si 2.53 3.25 3.84; Si 2.62 1.51 -4.76; Si 0.09 -4.95 2.84; Si -0.68 -4.93 -2.85; Si 0.03 -0.03 5.75; Si -0.66 -0.11 -5.74; Ni -4.18 0.21 -3.99; Ni 3.61 1.35 4.61; Si -3.23 -1.74 -4.77; Ni 3.51 -1.37 4.99; Si 0.06 3.14 -5.75; Ni 0.92 4.59 4.60; Si -0.64 3.20 5.75; Si -0.64 -3.28 5.75; Si 0.06 -3.36 -5.74; Ni 1.02 1.19 -6.51; Ni 1.01 -4.60 4.98; Ni -1.62 -2.06 -6.51; Ni 0.94 -1.48 -6.85; Si 1.88 -1.68 6.69; Ni -1.55 1.77 -6.85; Si 4.45 -0.12 -5.73; Si -2.49 1.56 6.69; Si 2.63 1.57 6.71; Si -3.23 -1.68 6.70; Si -5.06 -0.04 5.76; Ni -1.55 -0.38 7.51; Ni 3.49 -2.06 -6.52; Ni -4.10 1.19 -6.51; Ni 1.01 0.20 7.84; Ni 3.57 1.77 -6.85; Si -2.49 -0.18 -7.65; Ni 0.94 2.86 7.51; Si 2.62 -0.18 -7.65; Ni 3.57 -0.38 7.51; Ni 0.94 -3.63 7.51; Si 1.89 3.07 -7.65; Ni 0.94 5.02 -6.86; Ni -1.62 -3.04 7.83; Si 1.88 -3.43 -7.65; Ni -1.62 3.45 7.83; Si 0.04 1.42 -8.60; Si -0.67 1.51 8.62; Si 0.06 -1.74 8.61; Si -0.65 -1.83 -8.60; Ni -4.10 0.20 7.84; Ni 1.01 -0.51 -9.38; Si -0.65 4.67 -8.60; Si 0.06 4.75 8.62; Ni -1.52 0.04 -9.76; Ni -1.62 2.74 -9.38; Si -2.50 -0.12 9.59; Si 2.62 -0.12 9.59; Si -0.67 -4.99 8.62; Si 0.04 -5.08 -8.60; Ni -1.62 -3.76 -9.38; Ni -4.10 -0.51 -9.38; Si 1.89 3.13 9.59; Ni 0.91 -3.21 -9.76; Si 1.89 -3.37 9.58; Ni 0.92 3.28 -9.76; Ni 3.59 0.04 -9.76; Ni 0.94 1.18 10.36; Ni -1.54 -2.07 10.36; Si 1.96 1.36 -10.49; Ni 1.01 -1.48 10.70; Si 2.54 -1.88 -10.49; Si -2.57 -1.88 -10.49; Ni -1.62 1.76 10.70; Si -3.15 1.36 -10.49; Ni -4.17 1.18 10.36; Ni -1.54 4.43 10.36; Ni 3.49 1.76 10.70; Si 0.10 -0.17 -11.50; Si -0.67 -0.18 11.50; Ni 1.01 5.01 10.70; Si 0.06 3.06 11.50; Si -0.70 3.08 -11.50; Si 0.07 -3.43 11.50; Si -0.70 -3.41 -11.50; Si 4.44 -0.18 11.50; Ni -1.58 1.16 -12.45; Ni 0.97 1.81 -12.45; Ni -1.58 -1.44 -12.45; Ni 0.98 -2.09 -12.45; Si 1.91 1.42 12.45; Si -2.51 -1.83 12.45; Si 2.60 -1.83 12.45; Si -3.20 1.42 12.45; Ni 3.53 1.16 -12.45; Ni 3.53 -1.44 -12.45; Si 0.10 6.33 -11.50; Ni 0.97 4.41 -12.45; Ni 0.94 -0.51 13.22; Ni 0.98 -4.69 -12.45; Si 1.85 -0.17 -13.40; Ni -1.54 2.74 13.22; Ni -1.64 0.04 13.61; Si -3.26 -0.16 -13.40; Ni -1.54 -3.76 13.22; Ni -4.17 -0.51 13.22; Si -2.46 3.08 -13.40; Si 2.65 3.08 -13.40; Ni 1.03 -3.21 13.61; Ni 1.03 3.28 13.61; Ni 3.47 0.04 13.61; Si -0.01 1.36 14.34; Si -0.59 -1.88 14.34; Si -0.59 4.61 14.34; Si -0.01 -5.13 14.34"}, "run_times": ["relaxations with the learned potential PET-MAD, which propose the guest's sites, 3 runs (96 to 160 atoms): 59 to 132 s each on 16 vCPUs (AMD EPYC, Intel Xeon).", "r²SCAN relaxation, 6 runs (96 to 160 atoms): 98 to 642 s each on 8 vCPUs (AMD EPYC, Intel Xeon).", "r²SCAN single point, with a search for lower electronic states, in the DFT code, 2 runs (96 atoms): 336 to 435 s each on 8 vCPUs (AMD EPYC).", "PBEsol stresses of the perfect crystal, for its lattice, in the DFT code (8 atoms): 54 s on 16 vCPUs (AMD EPYC).", "PBEsol single point, with a search for lower electronic states, in the DFT code, 2 runs (96 atoms): 165 to 261 s each on 8 vCPUs (AMD EPYC).", "RPBE stresses of the perfect crystal, for its lattice, in the DFT code (8 atoms): 49 s on 16 vCPUs (AMD EPYC).", "RPBE single point, with a search for lower electronic states, in the DFT code, 2 runs (96 atoms): 156 to 280 s each on 8 vCPUs (AMD EPYC).", "r²SCAN single point, with a search for lower electronic states, in the DFT code, 2 runs (160 atoms): 39 to 70 s each on one H200.", "r²SCAN single point, with a search for lower electronic states, in the DFT code, 2 runs (160 atoms): 1,197 to 2,471 s each on 16 vCPUs (Intel Xeon).", "PBEsol single point, with a search for lower electronic states, in the DFT code (160 atoms): 978 s on 16 vCPUs (Intel Xeon).", "PBEsol single point, with a search for lower electronic states, in the DFT code, 2 runs (160 atoms): 21 to 27 s each on one H200.", "RPBE single point, with a search for lower electronic states, in the DFT code (160 atoms): 411 s on 16 vCPUs (AMD EPYC).", "RPBE single point, with a search for lower electronic states, in the DFT code, 2 runs (160 atoms): 23 to 34 s each on one H200.", "r²SCAN relaxation (160 atoms): 13 s on one H200.", "r²SCAN relaxation, 4 runs (160 atoms): 191 to 275 s each on 16 vCPUs (AMD EPYC, Intel Xeon).", "r²SCAN single point, with a search for lower electronic states, in the DFT code (160 atoms): 88 s on one H100.", "PBEsol single point, with a search for lower electronic states, in the DFT code (160 atoms): 36 s on one H100.", "RPBE single point, with a search for lower electronic states, in the DFT code (160 atoms): 36 s on one H100."]}